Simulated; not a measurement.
{"formula": "ScRhAu2", "space_group": "I-4m2", "property": "band gap", "method": {"name": "HSE06, without phonons or spin–orbit coupling", "program": "dft", "known_error": "In our tests HSE06 closed several narrow gaps, of up to 0.3 eV, and an optical one of 0.75 eV. A zero can also be false where the real crystal has a lower symmetry."}, "structure": {"cell": {"a": 4.076, "c": 8.055}, "sites": [["Sc", "2a", 0, 0, 0], ["Rh", "2c", 0, 0.5, 0.25], ["Au", "2b", 0, 0, 0.5], ["Au", "2d", 0, 0.5, 0.75]], "relaxed_in": "r²SCAN", "starting_structure": "a calculated one from the Alexandria database"}, "values": {"band_gap_eV": 0.0, "band_gap_with_spin_orbit_eV": null}, "ground_state": {"method": "r²SCAN", "program": "dft", "energy_above_hull_meV_per_atom": 55, "band_gap_eV": 0.0, "band_gap_with_spin_orbit_eV": 0.0, "magnetic_order": "none"}, "notes_on_the_results": {"notes": ["HSE06 with spin–orbit coupling wasn't run, since so plain a metal would have no gap with it either.", "The remaining notes are on the crystal's structure and ground state.", "The crystal lies 55 meV per atom above another structure of this formula, one from OQMD in space group P4/mmm."]}, "run_times": {"this_property": ["HSE06 single point with band energies (4 atoms, 245 k-points, bands at 5 k-points): 18 s on 16 vCPUs (Intel Xeon)."]}}